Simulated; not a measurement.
{"formula": "Bi2ScS4Br", "space_group": "C2/m", "property": "effective masses", "method": {"name": "r²SCAN+rVV10 without spin–orbit coupling or phonons, as the bare bands' conductivity masses, averaged over each edge's carriers at 300 K", "program": "The DFT code and BoltzTraP2 26.3.1", "known_error": "Without spin–orbit coupling, masses in compounds of Tl, Pb, Bi, Po or At can be far off, and in our tests on two lead chalcogenides were about four times the measured ones or more."}, "notes": ["A carrier's mass is the harmonic mean over directions.", "The distance to the next band is the least at one k-point, among the states within 0.1 eV of the edge.", "Spin–orbit coupling on its heavy atoms can change the masses markedly.", "Coordinates of k are in the reciprocal axes of the conventional cell.", "The remaining notes are on the crystal's structure and ground state.", "Without spin–orbit coupling, the gap in r²SCAN+rVV10 of a compound of Pb, Bi or Po can be far wider than the real one, as it is in PbTe and Bi₂Te₃.", "With spin–orbit coupling a gap in r²SCAN+rVV10 is usually too narrow, so it needn't be nearer the real one than the gap without."], "structure": {"cell": {"a": 12.499, "b": 3.859, "c": 8.808, "beta": 115.72}, "sites": [["Bi", "4i", 0.2134, 0, 0.7383], ["Sc", "2a", 0, 0, 0], ["S", "4i", 0.1585, 0, 0.3097], ["S", "4i", 0.3819, 0, 0.0575], ["Br", "2d", 0, 0.5, 0.5]], "relaxed_in": "r²SCAN+rVV10", "starting_structure": "a calculated one, made by putting other elements into a structure from the Materials Project or the Crystallography Open Database and relaxing it with the learned potential PET-OMat"}, "values": {"electron_mass_mₑ": 0.8, "electron_masses_by_direction_mₑ": {"along b": 0.38, "at 6° from a": 1.4, "at 6° from the normal to the ab plane": 2.3}, "electron_mass_within_layers_mₑ": 0.62, "electron_density_of_states_mass_mₑ": 1.2, "effective_density_of_conduction_states_at_300_K_per_cm3": 3.4e+19, "conduction_bottom_at": "zone-boundary point k = (1, 0, 0)", "distance_to_the_next_conduction_band_eV": 0.01, "hole_mass_mₑ": 0.86, "hole_masses_by_direction_mₑ": {"at 13° from the normal to the bc plane": 0.68, "along b": 0.7, "at 13° from c": 1.7}, "hole_mass_within_layers_mₑ": 0.69, "hole_density_of_states_mass_mₑ": 1.1, "effective_density_of_valence_states_at_300_K_per_cm3": 2.9e+19, "valence_top_at": "Γ", "distance_to_the_next_valence_band_eV": 0.04}, "ground_state": {"method": "r²SCAN+rVV10", "program": "dft", "energy_above_hull_meV_per_atom": 1, "magnetic_order": "none"}, "run_times": {"this_property": ["r²SCAN+rVV10 single point with band energies, 5 runs (8 atoms, 54 k-points): from 7 s (bands at 85 k-points) to 25 s (bands at 320 k-points) on 16 vCPUs (Intel Xeon), summing to 77 s.", "BoltzTraP2, band interpolation and Boltzmann transport (8 atoms, 5 bands, 603 irreducible k-points): 8 s on 4 vCPUs (AMD EPYC).", "Together these used 21 vCPU-minutes."]}}